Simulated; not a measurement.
{"material": "amorphous SiO₂/largely crystalline HfO₂ with an oxide layer of La, at 3.6×10¹⁴ cations/cm²", "family": "thinner and thicker dipole layers between amorphous silica and largely crystalline hafnia", "design": {"dopant": "La", "codopant": null, "share": 50, "cations": 4}, "added_cations_1e14_per_cm2": {"La": 3.63}, "method": "Learned potentials made this structure. NEP89 quenched the two films, and PET-MAD relaxed them, and then, with every mass set to 25 u, melted the middle of the stack at 5000 K, held it at 3200 K for 4.5 ps, cooled it to 1400 K in 9 ps and then to 100 K, and relaxed it. r²SCAN at 500 eV (PAW, Γ point, dipole correction) then relaxed it for up to 12 steps, towards 0.12 eV/Å. Atoms tagged 0 stayed where the potentials put them, and those tagged 2 moved as one body. The undoped stacks' and crystalline oxides' values were calculated beforehand in the DFT code, with the same PAW files. A threshold shift is the vacuum step of a blank, which is the same stack with a layer of HfO₂, less this stack's. The blank's layer has as many cations as this one. What HSE06 adds to the blank is taken from a blank with eight. No cell was tested for whether bonds still join the silica to the hafnia.", "check_against_measurements": "At this dose the method failed its check. With La, Al and Y, mean shifts from the blank were 0.165 V off, where predicting no shift gives 0.166, though the three came out in the measured order. From the stack with no layer, which wasn't the check's zero, they were 0.05 V off. The measured values were interpolated or scaled from other doses, and the other elements and quantities are unchecked at this one. Measured with La alone, in other stacks: −55 mV for each 10¹⁴/cm² (Suarez-Segovia et al., IEEE Electron Device Letters), and −0.35 V from a cap of unknown dose (Sato et al., VLSI Symposium 2008).", "limits": "There is no silicon channel, gate metal or fixed charge, and the layer was put at the interface by hand. The potentials have no explicit long-range electrostatics. PET-MAD's energies favour large dipoles more than r²SCAN's do, so it probably exaggerates differences between layers. The slab's free faces can set its gap. The melt's height is fixed by an assumed volume for each oxide, which the added thickness mostly repeats.", "note": "This is one small glass. Its step scatters from glass to glass by 0.6 to 1.2 V, depending on the layer, so only the mean of many is a prediction. A state's shares are as the DFT code divides it among the atoms, and another division would give other shares.", "zero_of_the_shifts": "The blank only adds HfO₂ to HfO₂, which should shift nothing, yet its vacuum step lies 0.21 ± 0.05 V from that of the stack with no layer, for an unknown cause. So the zero of these shifts is unsure by about that much, and those from the blank were mostly more negative than the measured ones.", "threshold_shift_of_all_cells_V": {"mean": -0.358, "standard_error": 0.069, "cells": 128, "mean_from_the_stack_with_no_layer": -0.145}, "r2SCAN": {"vacuum_step_hafnia_less_silica_eV": -1.833, "slab_gap_eV": 3.877, "highest_filled_state_shares": {"O": 0.94, "Si": 0.0, "Hf": 0.05, "La": 0.0}, "lowest_empty_state_shares": {"O": 0.38, "Si": 0.0, "Hf": 0.62, "La": 0.0}, "threshold_shift_V": -0.061, "largest_force_left_eV_per_angstrom": 0.896, "dopants": {"La": {"effective_coordination_number": 4.73, "oxygen_bond_angstrom": 2.356, "share_of_its_oxygens_on_Si": 0.71, "share_of_its_oxygens_on_Hf": 0.41}}, "Si_O_Si_bridges": 40, "oxygens_on_one_Si": 16, "O_O_bonds": 0}, "structure_from_the_learned_potentials": {"cell_angstrom": [10.5, 10.5, 28.0], "elements": "O O O Si O Si O Si O O O Si Si O Si O Si O O Si O O O Si Si O O O Si Si O Si O Si O Si O Si O Si O O Si O Si O O O O Si O O O O O O O O O O Si O Si O Si O O O O O Si O O O O O Hf O Hf Hf Hf Hf O O O O Hf O O Hf O O Hf O O Hf O O Hf O O O Hf O O O O Hf O Hf Hf O O O Hf O Hf O Hf O Hf O O Hf O O O O O O O O O O Hf Hf O Hf O Hf O O Hf O O La O O La La O La O O", "tags": "0001011001011100000101101101110001101010100110110100101011000011010100011111211122112121222222122211211121212212221112121112222121121121221221121111111111", "positions_angstrom": [[5.747, 2.725, 7.66], [1.735, 3.892, 5.691], [0.318, 4.396, 7.838], [6.499, 2.822, 9.099], [6.294, 5.914, 7.52], [5.346, 2.688, 11.822], [1.051, 4.643, 12.872], [0.259, 4.372, 6.21], [9.318, 0.576, 5.43], [7.252, 4.45, 15.314], [5.131, 6.697, 5.424], [0.39, 10.241, 11.17], [0.984, 4.98, 9.204], [10.193, 9.902, 12.63], [8.843, 1.992, 6.09], [10.344, 5.91, 5.807], [7.461, 5.685, 8.622], [9.013, 8.357, 6.069], [1.593, 8.544, 7.794], [4.262, 2.785, 15.38], [6.5, 4.325, 5.469], [5.62, 9.348, 9.923], [4.274, 10.2, 17.191], [5.953, 2.95, 6.071], [1.615, 8.1, 9.347], [4.672, 4.294, 14.926], [3.918, 0.04, 8.656], [2.26, 4.111, 9.612], [10.152, 4.974, 12.049], [4.31, 8.991, 9.019], [9.634, 3.344, 5.6], [9.035, 6.769, 6.271], [1.346, 0.962, 8.462], [10.47, 0.068, 14.11], [2.819, 2.366, 14.783], [6.416, 5.857, 5.89], [0.567, 8.868, 10.315], [2.049, 9.017, 6.311], [6.992, 1.292, 9.511], [10.226, 0.905, 8.493], [7.205, 6.457, 9.991], [4.352, 7.884, 7.763], [3.193, 3.701, 6.419], [1.284, 6.552, 9.232], [6.137, 4.711, 14.152], [0.735, 9.336, 5.454], [3.108, 8.395, 9.955], [3.793, 2.604, 12.241], [9.304, 1.963, 7.659], [6.56, 0.102, 10.6], [8.743, 6.346, 7.844], [9.842, 10.011, 7.766], [6.404, 9.636, 14.558], [4.4, 3.028, 5.506], [7.653, 9.745, 11.34], [3.531, 5.275, 6.9], [5.503, 3.241, 10.31], [10.437, 4.751, 10.439], [7.236, 1.981, 5.755], [2.794, 10.474, 6.418], [9.833, 9.723, 6.166], [7.792, 6.409, 5.316], [9.36, 2.742, 13.607], [5.687, 1.025, 11.734], [3.943, 6.858, 6.526], [10.07, 0.811, 10.152], [7.516, 4.09, 8.939], [3.821, 9.392, 14.924], [2.828, 7.73, 5.713], [3.059, 2.506, 7.541], [2.815, 0.906, 7.771], [5.326, 1.636, 14.982], [2.131, 8.139, 19.003], [5.828, 0.452, 19.038], [0.134, 1.689, 13.755], [0.186, 2.817, 16.882], [0.416, 5.591, 22.254], [7.188, 10.223, 16.971], [7.615, 1.202, 18.56], [0.475, 1.711, 18.455], [2.167, 8.255, 21.149], [7.415, 5.592, 22.254], [1.385, 10.142, 14.779], [2.473, 5.63, 18.3], [7.416, 6.844, 20.67], [5.646, 8.1, 19.016], [9.165, 8.255, 21.152], [3.757, 7.738, 16.673], [7.414, 4.12, 20.866], [5.662, 3.004, 21.156], [0.414, 9.37, 20.866], [9.164, 4.444, 22.681], [7.417, 0.339, 22.26], [7.413, 1.593, 20.678], [7.307, 7.745, 16.786], [0.415, 0.338, 22.26], [5.67, 9.692, 22.681], [2.165, 4.442, 22.683], [2.4, 9.444, 16.451], [9.141, 2.612, 19.062], [7.418, 9.372, 20.862], [1.975, 0.422, 17.842], [7.175, 6.688, 18.515], [9.385, 6.292, 12.419], [5.66, 1.636, 22.632], [6.18, 6.177, 13.53], [2.164, 6.884, 22.621], [3.878, 7.215, 18.556], [5.665, 6.887, 22.624], [3.914, 5.591, 22.252], [7.196, 0.855, 15.178], [3.912, 4.118, 20.864], [9.163, 9.69, 22.684], [9.167, 1.634, 22.632], [4.111, 1.161, 18.571], [9.14, 7.75, 18.76], [5.517, 8.938, 16.166], [2.163, 1.632, 22.634], [0.562, 6.828, 18.309], [5.663, 4.446, 22.678], [3.909, 4.167, 18.542], [5.24, 5.644, 18.332], [3.998, 2.806, 17.018], [2.163, 3.001, 21.158], [0.415, 6.843, 20.668], [3.916, 6.844, 20.668], [2.168, 9.689, 22.679], [8.009, 5.025, 18.117], [9.168, 6.885, 22.626], [8.087, 1.811, 13.751], [2.313, 2.808, 19.062], [0.415, 1.591, 20.676], [9.669, 3.854, 14.745], [5.394, 2.925, 19.096], [9.163, 3.003, 21.157], [8.734, 3.977, 16.645], [3.912, 1.592, 20.676], [5.668, 8.255, 21.149], [10.474, 5.518, 16.957], [3.917, 0.339, 22.259], [3.92, 9.371, 20.865], [9.414, 0.131, 18.26], [8.994, 9.079, 17.033], [0.415, 4.118, 20.866], [7.699, 2.196, 16.783], [1.343, 4.213, 15.303], [0.508, 8.366, 16.909], [6.165, 3.59, 12.891], [7.472, 7.449, 11.964], [3.553, 0.376, 13.319], [1.806, 0.437, 11.585], [1.714, 2.862, 11.315], [9.276, 10.204, 15.204], [9.348, 3.514, 12.203]]}, "structure_after_r2SCAN": {"cell_angstrom": [10.5, 10.5, 28.0], "elements": "O O O Si O Si O Si O O O Si Si O Si O Si O O Si O O O Si Si O O O Si Si O Si O Si O Si O Si O Si O O Si O Si O O O O Si O O O O O O O O O O Si O Si O Si O O O O O Si O O O O O Hf O Hf Hf Hf Hf O O O O Hf O O Hf O O Hf O O Hf O O Hf O O O Hf O O O O Hf O Hf Hf O O O Hf O Hf O Hf O Hf O O Hf O O O O O O O O O O Hf Hf O Hf O Hf O O Hf O O La O O La La O La O O", "tags": "0001011001011100000101101101110001101010100110110100101011000011010100011111211122112121222222122211211121212212221112121112222121121121221221121111111111", "positions_angstrom": [[5.747, 2.725, 7.66], [1.735, 3.892, 5.691], [0.318, 4.396, 7.838], [6.518, 2.812, 9.078], [6.294, 5.914, 7.52], [5.121, 2.542, 11.69], [0.453, 4.416, 12.831], [0.259, 4.372, 6.21], [9.318, 0.576, 5.43], [6.423, 4.244, 15.467], [5.131, 6.697, 5.424], [0.138, 9.911, 10.964], [0.817, 4.875, 9.313], [9.874, 9.388, 12.29], [8.843, 1.992, 6.09], [10.344, 5.91, 5.807], [7.461, 5.685, 8.622], [9.013, 8.357, 6.069], [1.593, 8.544, 7.794], [3.452, 2.14, 14.67], [6.5, 4.325, 5.469], [5.539, 9.287, 9.938], [3.512, 9.376, 16.251], [5.953, 2.95, 6.071], [1.605, 7.925, 9.276], [3.933, 3.704, 14.698], [3.918, 0.04, 8.656], [1.819, 3.777, 9.894], [9.635, 4.824, 11.928], [4.257, 8.976, 8.984], [9.634, 3.344, 5.6], [9.035, 6.769, 6.271], [1.346, 0.962, 8.462], [9.817, -0.302, 13.696], [2.032, 2.047, 13.926], [6.416, 5.857, 5.89], [0.385, 8.57, 10.1], [2.049, 9.017, 6.311], [7.011, 1.254, 9.402], [10.226, 0.905, 8.493], [7.101, 6.487, 9.948], [4.352, 7.884, 7.763], [3.193, 3.701, 6.419], [1.545, 6.34, 9.189], [5.379, 4.448, 14.236], [0.735, 9.336, 5.454], [3.049, 8.414, 9.962], [3.575, 2.196, 11.84], [9.304, 1.963, 7.659], [6.558, 0.073, 10.46], [8.743, 6.346, 7.844], [9.842, 10.011, 7.766], [5.596, 9.043, 13.564], [4.4, 3.028, 5.506], [7.624, 9.674, 11.188], [3.531, 5.275, 6.9], [5.518, 3.209, 10.277], [10.059, 5.042, 10.362], [7.236, 1.981, 5.755], [2.794, 10.474, 6.418], [9.833, 9.723, 6.166], [7.792, 6.409, 5.316], [8.65, 2.43, 13.194], [5.622, 0.914, 11.537], [3.943, 6.858, 6.526], [9.944, 0.666, 10.096], [7.516, 4.09, 8.939], [2.99, 8.572, 13.975], [2.828, 7.73, 5.713], [3.059, 2.506, 7.541], [2.815, 0.906, 7.771], [4.555, 1.031, 14.238], [1.356, 7.208, 18.228], [4.985, -0.534, 18.26], [-0.624, 1.298, 13.257], [-0.562, 1.958, 16.241], [-0.419, 4.692, 21.45], [6.373, 9.457, 16.079], [6.688, 0.343, 17.764], [-0.308, 0.755, 17.725], [1.332, 7.357, 20.345], [6.58, 4.693, 21.45], [0.594, 9.838, 14.576], [1.784, 4.695, 17.316], [6.582, 5.946, 19.866], [4.839, 7.173, 18.238], [8.33, 7.356, 20.348], [2.997, 6.926, 15.86], [6.579, 3.222, 20.062], [4.828, 2.106, 20.352], [-0.42, 8.472, 20.062], [8.329, 3.545, 21.877], [6.582, -0.559, 21.456], [6.578, 0.695, 19.874], [6.653, 7.015, 16.028], [-0.42, -0.56, 21.456], [4.835, 8.794, 21.877], [1.33, 3.543, 21.879], [1.683, 8.652, 15.676], [8.296, 1.805, 18.225], [6.583, 8.474, 20.059], [1.256, -0.538, 17.297], [6.342, 5.792, 17.639], [8.847, 6.065, 12.495], [4.825, 0.738, 21.828], [5.162, 6.031, 13.881], [1.329, 5.986, 21.817], [3.1, 6.284, 17.71], [4.83, 5.988, 21.82], [3.079, 4.693, 21.448], [6.462, 0.248, 14.463], [3.077, 3.22, 20.06], [8.328, 8.792, 21.88], [8.332, 0.736, 21.828], [3.288, 0.21, 17.743], [8.328, 7.07, 18.061], [4.726, 7.951, 15.054], [1.328, 0.733, 21.83], [-0.358, 6.158, 17.672], [4.828, 3.547, 21.874], [3.141, 3.238, 17.771], [4.496, 4.725, 17.605], [3.094, 1.861, 16.259], [1.328, 2.103, 20.355], [-0.42, 5.945, 19.864], [3.081, 5.946, 19.864], [1.333, 8.791, 21.875], [7.557, 4.343, 17.864], [8.333, 5.986, 21.822], [7.363, 1.51, 13.285], [1.478, 1.953, 18.282], [-0.42, 0.693, 19.873], [8.811, 3.409, 14.447], [4.644, 1.975, 18.27], [8.328, 2.105, 20.354], [8.062, 3.148, 16.412], [3.077, 0.694, 19.872], [4.833, 7.357, 20.346], [9.664, 4.694, 16.528], [3.082, -0.56, 21.455], [3.085, 8.473, 20.061], [8.556, -0.662, 17.533], [8.199, 8.319, 16.268], [-0.42, 3.22, 20.062], [6.788, 1.488, 16.087], [0.633, 3.702, 15.065], [-0.33, 7.571, 16.144], [5.675, 3.555, 12.857], [7.245, 7.449, 11.877], [3.542, -0.432, 12.388], [1.536, 0.058, 11.437], [1.314, 2.503, 11.616], [8.464, 9.674, 14.498], [8.847, 3.338, 11.86]]}, "run_times": ["melt and quench of 2 cells with the learned potential PET-MAD, 64 runs (154 atoms): 1,943 to 4,357 s each on 4 vCPUs (AMD EPYC, Intel Xeon).", "r²SCAN relaxation, 128 runs (154 atoms): 103 to 865 s each on 16 vCPUs (AMD EPYC, Intel Xeon).", "HSE06 single point, 4 runs (154 atoms): 361 to 417 s each on 16 vCPUs (AMD EPYC)."]}